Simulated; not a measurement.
{"material": "amorphous Zr₀.₆Sm₀.₄O₁.₈ on 4H-SiC", "family": "amorphous insulators on GaN and silicon carbide", "design": {"channel": "4H-SiC", "host": "Zr", "guest": "Sm", "share": 0.4, "nitrogen": 0}, "what": "one periodic stack of amorphous Zr₀.₆Sm₀.₄O₁.₈ and 4H-SiC(0001), with two interfaces", "formula": "Sm14Zr21C120H24O75Si120", "method": "Quenched from the melt with the learned potential PET-MAD, and partly relaxed in r²SCAN (our DFT code) with the channel's inner planes held. The barriers use this stack's line-up, HSE06 edges for the channel, and dielectric-dependent PBE0 edges for the vibrating glass. The channel is two mirrored halves, whose backs are capped with hydrogen and face each other across a gap.", "check_against_measurements": {"summary": "Barriers for holes were compared with 18 photoemission values from three groups, mostly of simple oxides on GaN. A change of insulator within one group's values was 0.63 eV off, against 1.03 eV for predicting no change, but among the metal oxides alone it was hardly better than predicting no change. Barriers for electrons failed the same check (1.6 eV off, no better than no change), and oxynitrides, the interface's own dipole and the other properties are unchecked.", "properties": {"barrier for holes": {"bar": "missed, with an error in a change of 0.63 eV, where 0.5 was allowed and predicting no change gives 1.03", "least_change_taken_as_resolved": "0.65 eV"}}, "failed": {"barrier for electrons": "an error in a change of 1.63 eV, against a bar of 0.50 and 1.60 for predicting no change"}}, "known_limit": "Against 12 measured cases on GaN and SiC, ten of this method's conduction edges were within about 0.8 eV, as often high as low. MgO's was about 3 eV too low, and that of an oxide of Al and Ti 1.5 eV too high. So a change in the barrier for electrons between insulators was no better than predicting none. Where our DFT code holds a lanthanide's 4f shell in the core, it uses pslibrary's PAW files with an added f projector. That projector was set by agreement with VASP, so a repeat in VASP isn't wholly independent.", "caveats": ["The learned potential treated Sm as Y. DFT has Sm with its 4f shell in the core, so the edges leave out any 4f levels.", "By our own rule, a cell is partly crystallised if its cations' strongest Bragg peak is over half a perfect crystal's. Glassy ones have 0.15 to 0.4 of it, and some lie between.", "The hybrid's gaps of these glasses can miss those of real films by about 2 eV either way. Silica's is 9.9 eV against a measured 8.9 (Afanas'ev and Stesmans, 2000), and MgO's barriers on GaN are 2.3 eV for holes and 0.1 for electrons, against a measured 1.2 and 2.8 (Supardan and colleagues, 2019)."], "quench_ps": 13.8, "partly_crystallised": false, "strongest_bragg_peak_of_the_cations": 0.304, "barriers_ev": {"electrons": 0.337, "holes": 2.278}, "r2scan_gap_at_one_k_point_ev": 1.979, "largest_force_left_ev_angstrom": 0.057, "structure_from_learned_potential": {"lattice_angstrom": [[9.228, 5.328, 0.0], [-9.228, 5.328, 0.0], [0.0, 0.0, 44.607]], "sites_fractional": [["Si", 0.9999, 0.5006, 0.6135], ["Si", 0.1722, 0.8392, 0.6154], ["Si", 0.0061, 0.0025, 0.6135], ["Si", 0.1677, 0.3351, 0.614], ["Si", 0.3342, 0.6688, 0.6138], ["Si", 0.3382, 0.172, 0.6148], ["Si", 0.5022, 0.5037, 0.6148], ["Si", 0.6692, 0.835, 0.6148], ["Si", 0.504, 0.0001, 0.6136], ["Si", 0.668, 0.3355, 0.6143], ["Si", 0.8421, 0.6717, 0.616], ["Si", 0.8366, 0.1675, 0.6133], ["C", 0.1681, 0.6699, 0.6008], ["C", 0.3377, 0.0044, 0.6009], ["C", 0.1715, 0.1707, 0.6002], ["C", 0.3344, 0.5022, 0.6004], ["C", 0.5019, 0.833, 0.6], ["C", 0.5018, 0.337, 0.6004], ["C", 0.6716, 0.669, 0.6018], ["C", 0.8362, 0.0002, 0.6004], ["C", 0.6693, 0.1677, 0.6002], ["C", 0.8352, 0.5028, 0.6005], ["C", 0.0057, 0.8361, 0.6002], ["C", 0.0023, 0.3349, 0.5998], ["Si", 0.1666, 0.6674, 0.5581], ["Si", 0.3336, 0.0008, 0.5582], ["Si", 0.1677, 0.1675, 0.5578], ["Si", 0.3333, 0.5002, 0.558], ["Si", 0.5002, 0.833, 0.5578], ["Si", 0.5, 0.3339, 0.5581], ["Si", 0.6677, 0.667, 0.5586], ["Si", 0.8333, 0.9996, 0.5579], ["Si", 0.6669, 0.1668, 0.5579], ["Si", 0.8334, 0.5007, 0.5581], ["Si", 0.0008, 0.8335, 0.5581], ["Si", 0.0003, 0.3335, 0.5577], ["C", 0.1667, 0.5, 0.5439], ["C", 0.3333, 0.8333, 0.5439], ["C", 0.1667, 1.0, 0.5439], ["C", 0.3333, 0.3333, 0.5439], ["C", 0.5, 0.6667, 0.5439], ["C", 0.5, 0.1667, 0.5439], ["C", 0.6667, 0.5, 0.5439], ["C", 0.8333, 0.8333, 0.5439], ["C", 0.6667, 1.0, 0.5439], ["C", 0.8333, 0.3333, 0.5439], ["C", 0.0, 0.6667, 0.5439], ["C", 0.0, 0.1667, 0.5439], ["Si", 0.1667, 0.5, 0.5015], ["Si", 0.3333, 0.8333, 0.5015], ["Si", 0.1667, 1.0, 0.5015], ["Si", 0.3333, 0.3333, 0.5015], ["Si", 0.5, 0.6667, 0.5015], ["Si", 0.5, 0.1667, 0.5015], ["Si", 0.6667, 0.5, 0.5015], ["Si", 0.8333, 0.8333, 0.5015], ["Si", 0.6667, 1.0, 0.5015], ["Si", 0.8333, 0.3333, 0.5015], ["Si", 0.0, 0.6667, 0.5015], ["Si", 0.0, 0.1667, 0.5015], ["C", 0.1667, 0.6667, 0.4873], ["C", 0.3333, 0.0, 0.4873], ["C", 0.1667, 0.1667, 0.4873], ["C", 0.3333, 0.5, 0.4873], ["C", 0.5, 0.8333, 0.4873], ["C", 0.5, 0.3333, 0.4873], ["C", 0.6667, 0.6667, 0.4873], ["C", 0.8333, 0.0, 0.4873], ["C", 0.6667, 0.1667, 0.4873], ["C", 0.8333, 0.5, 0.4873], ["C", 0.0, 0.8333, 0.4873], ["C", 0.0, 0.3333, 0.4873], ["Si", 0.1667, 0.6667, 0.445], ["Si", 0.3333, 0.0, 0.445], ["Si", 0.1667, 0.1667, 0.445], ["Si", 0.3333, 0.5, 0.445], ["Si", 0.5, 0.8333, 0.445], ["Si", 0.5, 0.3333, 0.445], ["Si", 0.6667, 0.6667, 0.445], ["Si", 0.8333, 0.0, 0.445], ["Si", 0.6667, 0.1667, 0.445], ["Si", 0.8333, 0.5, 0.445], ["Si", 0.0, 0.8333, 0.445], ["Si", 0.0, 0.3333, 0.445], ["C", 1.0, 0.5, 0.431], ["C", 0.1667, 0.8333, 0.431], ["C", 0.0, 0.0, 0.431], ["C", 0.1667, 0.3333, 0.431], ["C", 0.3333, 0.6667, 0.431], ["C", 0.3333, 0.1667, 0.431], ["C", 0.5, 0.5, 0.431], ["C", 0.6667, 0.8333, 0.431], ["C", 0.5, 1.0, 0.431], ["C", 0.6667, 0.3333, 0.431], ["C", 0.8333, 0.6667, 0.431], ["C", 0.8333, 0.1667, 0.431], ["Si", 1.0, 0.5, 0.3886], ["Si", 0.1667, 0.8333, 0.3886], ["Si", 0.0, 0.0, 0.3886], ["Si", 0.1667, 0.3333, 0.3886], ["Si", 0.3333, 0.6667, 0.3886], ["Si", 0.3333, 0.1667, 0.3886], ["Si", 0.5, 0.5, 0.3886], ["Si", 0.6667, 0.8333, 0.3886], ["Si", 0.5, 1.0, 0.3886], ["Si", 0.6667, 0.3333, 0.3886], ["Si", 0.8333, 0.6667, 0.3886], ["Si", 0.8333, 0.1667, 0.3886], ["C", 0.1667, 0.6667, 0.3744], ["C", 0.3333, 0.0, 0.3744], ["C", 0.1667, 0.1667, 0.3744], ["C", 0.3333, 0.5, 0.3744], ["C", 0.5, 0.8333, 0.3744], ["C", 0.5, 0.3333, 0.3744], ["C", 0.6667, 0.6667, 0.3744], ["C", 0.8333, 0.0, 0.3744], ["C", 0.6667, 0.1667, 0.3744], ["C", 0.8333, 0.5, 0.3744], ["C", 0.0, 0.8333, 0.3744], ["C", 0.0, 0.3333, 0.3744], ["H", 0.1667, 0.6667, 0.3504], ["H", 0.3333, 0.0, 0.3504], ["H", 0.1667, 0.1667, 0.3504], ["H", 0.3333, 0.5, 0.3504], ["H", 0.5, 0.8333, 0.3504], ["H", 0.5, 0.3333, 0.3504], ["H", 0.6667, 0.6667, 0.3504], ["H", 0.8333, 0.0, 0.3504], ["H", 0.6667, 0.1667, 0.3504], ["H", 0.8333, 0.5, 0.3504], ["H", 0.0, 0.8333, 0.3504], ["H", 0.0, 0.3333, 0.3504], ["Si", 0.994, 0.5035, 0.997], ["Si", 0.168, 0.8422, 0.9988], ["Si", 0.0001, 0.0064, 0.9993], ["Si", 0.1643, 0.3378, 0.9997], ["Si", 0.3296, 0.6655, 0.9976], ["Si", 0.3265, 0.1715, 0.0012], ["Si", 0.4955, 0.5013, 0.9998], ["Si", 0.6644, 0.8324, 0.9989], ["Si", 0.4987, 0.9994, 0.0003], ["Si", 0.6567, 0.3293, 0.999], ["Si", 0.8308, 0.6693, 0.0007], ["Si", 0.83, 0.1678, 0.9988], ["C", 0.1638, 0.6694, 0.0118], ["C", 0.3339, 0.0052, 0.0138], ["C", 0.1617, 0.1702, 0.015], ["C", 0.3306, 0.5027, 0.0139], ["C", 0.4971, 0.8314, 0.013], ["C", 0.496, 0.3354, 0.0141], ["C", 0.6636, 0.6679, 0.014], ["C", 0.8305, 0.0005, 0.013], ["C", 0.6641, 0.1673, 0.0138], ["C", 0.8274, 0.4986, 0.0129], ["C", 0.9994, 0.8378, 0.0134], ["C", 0.996, 0.3372, 0.0123], ["Si", 0.166, 0.6667, 0.0553], ["Si", 0.3334, 0.0007, 0.0563], ["Si", 0.1656, 0.1673, 0.0567], ["Si", 0.3328, 0.5007, 0.0562], ["Si", 0.4993, 0.8325, 0.056], ["Si", 0.4996, 0.3339, 0.0564], ["Si", 0.666, 0.6671, 0.0564], ["Si", 0.8328, 1.0, 0.0559], ["Si", 0.6663, 0.1669, 0.0562], ["Si", 0.8324, 0.4992, 0.0558], ["Si", 0.0002, 0.8343, 0.0561], ["Si", 0.9991, 0.3344, 0.0556], ["C", 0.1667, 0.5, 0.0704], ["C", 0.3333, 0.8333, 0.0704], ["C", 0.1667, 1.0, 0.0704], ["C", 0.3333, 0.3333, 0.0704], ["C", 0.5, 0.6667, 0.0704], ["C", 0.5, 0.1667, 0.0704], ["C", 0.6667, 0.5, 0.0704], ["C", 0.8333, 0.8333, 0.0704], ["C", 0.6667, 1.0, 0.0704], ["C", 0.8333, 0.3333, 0.0704], ["C", 0.0, 0.6667, 0.0704], ["C", 0.0, 0.1667, 0.0704], ["Si", 0.1667, 0.5, 0.1129], ["Si", 0.3333, 0.8333, 0.1129], ["Si", 0.1667, 1.0, 0.1129], ["Si", 0.3333, 0.3333, 0.1129], ["Si", 0.5, 0.6667, 0.1129], ["Si", 0.5, 0.1667, 0.1129], ["Si", 0.6667, 0.5, 0.1129], ["Si", 0.8333, 0.8333, 0.1129], ["Si", 0.6667, 1.0, 0.1129], ["Si", 0.8333, 0.3333, 0.1129], ["Si", 0.0, 0.6667, 0.1129], ["Si", 0.0, 0.1667, 0.1129], ["C", 0.1667, 0.6667, 0.127], ["C", 0.3333, 0.0, 0.127], ["C", 0.1667, 0.1667, 0.127], ["C", 0.3333, 0.5, 0.127], ["C", 0.5, 0.8333, 0.127], ["C", 0.5, 0.3333, 0.127], ["C", 0.6667, 0.6667, 0.127], ["C", 0.8333, 0.0, 0.127], ["C", 0.6667, 0.1667, 0.127], ["C", 0.8333, 0.5, 0.127], ["C", 0.0, 0.8333, 0.127], ["C", 0.0, 0.3333, 0.127], ["Si", 0.1667, 0.6667, 0.1693], ["Si", 0.3333, 0.0, 0.1693], ["Si", 0.1667, 0.1667, 0.1693], ["Si", 0.3333, 0.5, 0.1693], ["Si", 0.5, 0.8333, 0.1693], ["Si", 0.5, 0.3333, 0.1693], ["Si", 0.6667, 0.6667, 0.1693], ["Si", 0.8333, 0.0, 0.1693], ["Si", 0.6667, 0.1667, 0.1693], ["Si", 0.8333, 0.5, 0.1693], ["Si", 0.0, 0.8333, 0.1693], ["Si", 0.0, 0.3333, 0.1693], ["C", 1.0, 0.5, 0.1833], ["C", 0.1667, 0.8333, 0.1833], ["C", 0.0, 0.0, 0.1833], ["C", 0.1667, 0.3333, 0.1833], ["C", 0.3333, 0.6667, 0.1833], ["C", 0.3333, 0.1667, 0.1833], ["C", 0.5, 0.5, 0.1833], ["C", 0.6667, 0.8333, 0.1833], ["C", 0.5, 1.0, 0.1833], ["C", 0.6667, 0.3333, 0.1833], ["C", 0.8333, 0.6667, 0.1833], ["C", 0.8333, 0.1667, 0.1833], ["Si", 1.0, 0.5, 0.2258], ["Si", 0.1667, 0.8333, 0.2258], ["Si", 0.0, 0.0, 0.2258], ["Si", 0.1667, 0.3333, 0.2258], ["Si", 0.3333, 0.6667, 0.2258], ["Si", 0.3333, 0.1667, 0.2258], ["Si", 0.5, 0.5, 0.2258], ["Si", 0.6667, 0.8333, 0.2258], ["Si", 0.5, 1.0, 0.2258], ["Si", 0.6667, 0.3333, 0.2258], ["Si", 0.8333, 0.6667, 0.2258], ["Si", 0.8333, 0.1667, 0.2258], ["C", 0.1667, 0.6667, 0.2399], ["C", 0.3333, 0.0, 0.2399], ["C", 0.1667, 0.1667, 0.2399], ["C", 0.3333, 0.5, 0.2399], ["C", 0.5, 0.8333, 0.2399], ["C", 0.5, 0.3333, 0.2399], ["C", 0.6667, 0.6667, 0.2399], ["C", 0.8333, 0.0, 0.2399], ["C", 0.6667, 0.1667, 0.2399], ["C", 0.8333, 0.5, 0.2399], ["C", 0.0, 0.8333, 0.2399], ["C", 0.0, 0.3333, 0.2399], ["H", 0.1667, 0.6667, 0.2639], ["H", 0.3333, 0.0, 0.2639], ["H", 0.1667, 0.1667, 0.2639], ["H", 0.3333, 0.5, 0.2639], ["H", 0.5, 0.8333, 0.2639], ["H", 0.5, 0.3333, 0.2639], ["H", 0.6667, 0.6667, 0.2639], ["H", 0.8333, 0.0, 0.2639], ["H", 0.6667, 0.1667, 0.2639], ["H", 0.8333, 0.5, 0.2639], ["H", 0.0, 0.8333, 0.2639], ["H", 0.0, 0.3333, 0.2639], ["O", 0.6352, 0.3146, 0.962], ["O", 0.4889, 0.8197, 0.911], ["O", 0.2696, 0.9093, 0.8404], ["Sm", 0.9887, 0.2536, 0.7482], ["Zr", 0.4336, 0.5727, 0.7476], ["Zr", 0.3395, 0.349, 0.6794], ["O", 0.6017, 0.7852, 0.7245], ["O", 0.4281, 0.885, 0.7052], ["Sm", 0.5139, 0.435, 0.8719], ["Sm", 0.9367, 0.085, 0.8705], ["Zr", 0.9706, 0.1265, 0.6812], ["O", 0.0172, 0.3577, 0.7009], ["O", 0.3298, 0.6608, 0.9602], ["O", 0.7875, 0.9608, 0.9051], ["O", 0.5681, 0.1733, 0.7069], ["O", 0.6213, 0.1333, 0.9072], ["O", 0.4024, 0.7318, 0.8393], ["O", 0.3287, 0.6684, 0.6515], ["O", 0.6836, 0.2701, 0.8198], ["Zr", 0.6593, 0.5847, 0.7989], ["Zr", 0.976, 0.9898, 0.8031], ["O", 0.8853, 0.266, 0.8541], ["O", 0.7956, 0.9675, 0.8261], ["Sm", 0.1888, 0.6888, 0.8133], ["Sm", 0.1679, 0.4453, 0.8736], ["Sm", 0.7858, 0.294, 0.6831], ["O", 0.0852, 0.6633, 0.7061], ["O", 0.664, 0.829, 0.9606], ["O", 0.0243, 0.4622, 0.7704], ["O", 0.8157, 0.1522, 0.9623], ["O", 0.0224, 0.9327, 0.8445], ["O", 0.8235, 0.794, 0.7833], ["Zr", 0.6789, 0.2287, 0.8651], ["Zr", 0.161, 0.1979, 0.9329], ["Sm", 0.4313, 0.1187, 0.9353], ["O", 0.1656, 0.3312, 0.6515], ["O", 0.7035, 0.622, 0.8421], ["O", 0.1547, 0.216, 0.7057], ["Zr", 0.8151, 0.8447, 0.7377], ["Sm", 0.8803, 0.8402, 0.9295], ["O", 0.5054, 0.996, 0.9632], ["O", 0.7831, 0.1977, 0.7703], ["O", 0.1816, 0.8641, 0.9623], ["O", 0.349, 0.5613, 0.7028], ["O", 0.4621, 0.4176, 0.8136], ["Zr", 0.5042, 0.7772, 0.6826], ["O", 0.3394, 0.2301, 0.9057], ["O", 0.3113, 0.1772, 0.9648], ["O", 0.2143, 0.1178, 0.7955], ["Zr", 0.8935, 0.3384, 0.8087], ["O", 0.9843, 0.5167, 0.9596], ["O", 0.2986, 0.9491, 0.9005], ["O", 0.5652, 0.0082, 0.8489], ["O", 0.7672, 0.4944, 0.7765], ["Zr", 0.3871, 0.8497, 0.8754], ["O", 0.4344, 0.329, 0.7157], ["Zr", 0.5796, 0.8704, 0.8172], ["O", 0.1968, 0.2389, 0.8522], ["O", 0.0191, 0.0099, 0.6498], ["O", 0.991, 0.0325, 0.7544], ["O", 0.6565, 0.8346, 0.6516], ["Zr", 0.6176, 0.3625, 0.7407], ["O", 0.6602, 0.6203, 0.9114], ["O", 0.3783, 0.5143, 0.8947], ["Sm", 0.1597, 0.6987, 0.9331], ["O", 0.9093, 0.9243, 0.6977], ["O", 0.4856, 0.5, 0.6514], ["O", 0.493, 0.94, 0.7868], ["Zr", 0.672, 0.0075, 0.9338], ["Zr", 0.2395, 0.3266, 0.8101], ["O", 0.7248, 0.4265, 0.8826], ["O", 0.4739, 0.1755, 0.7619], ["O", 0.9995, 0.4934, 0.6503], ["O", 0.891, 0.7188, 0.7252], ["Sm", 0.9054, 0.6588, 0.862], ["O", 0.8039, 0.4288, 0.7211], ["O", 0.1183, 0.7616, 0.7745], ["O", 0.828, 0.6736, 0.9643], ["O", 0.1939, 0.6574, 0.884], ["O", 0.9659, 0.552, 0.8285], ["O", 0.1844, 0.8543, 0.6527], ["O", 0.4926, 0.5076, 0.9633], ["O", 0.1736, 0.4669, 0.8232], ["Zr", 0.0143, 0.8133, 0.6847], ["O", 0.0609, 0.2657, 0.9038], ["O", 0.1669, 0.3375, 0.9633], ["O", 0.9607, 0.692, 0.9094], ["O", 0.8072, 0.0986, 0.713], ["Sm", 0.6007, 0.0395, 0.7428], ["O", 0.8479, 0.1692, 0.6501], ["Zr", 0.2321, 0.0577, 0.8705], ["Zr", 0.4925, 0.6358, 0.9304], ["Sm", 0.4414, 0.1056, 0.8102], ["O", 0.0077, 0.0199, 0.962], ["O", 0.2107, 0.9819, 0.7066], ["Sm", 0.2431, 0.1393, 0.7442], ["O", 0.346, 0.1817, 0.6529], ["O", 0.4995, 0.9869, 0.6503], ["O", 0.6668, 0.3318, 0.65], ["O", 0.456, 0.2015, 0.8563], ["O", 0.0669, 0.015, 0.9016], ["O", 0.8723, 0.6905, 0.6522], ["O", 0.0102, 0.2048, 0.7997], ["Sm", 0.7781, 0.497, 0.9331], ["Zr", 0.1469, 0.5469, 0.6831], ["O", 0.2652, 0.3801, 0.7616], ["Zr", 0.3888, 0.0327, 0.6824], ["Zr", 0.9715, 0.6043, 0.7508], ["O", 0.5979, 0.5466, 0.7491], ["O", 0.5237, 0.6865, 0.7864]]}, "structure_after_r2scan": {"lattice_angstrom": [[9.228, 5.328, 0.0], [-9.228, 5.328, 0.0], [0.0, 0.0, 44.607]], "sites_fractional": [["Si", 0.9987, 0.4977, 0.6138], ["Si", 0.1719, 0.8356, 0.6144], ["Si", 0.0046, 0.9984, 0.6137], ["Si", 0.1695, 0.3342, 0.6142], ["Si", 0.3341, 0.6667, 0.6139], ["Si", 0.3381, 0.168, 0.6148], ["Si", 0.5016, 0.5017, 0.6154], ["Si", 0.6682, 0.8328, 0.6145], ["Si", 0.5069, 0.0035, 0.6126], ["Si", 0.6677, 0.3367, 0.6141], ["Si", 0.8397, 0.6678, 0.615], ["Si", 0.8382, 0.1648, 0.6127], ["C", 0.1675, 0.6666, 0.6008], ["C", 0.3374, 0.0021, 0.6003], ["C", 0.1703, 0.1676, 0.6008], ["C", 0.3354, 0.5012, 0.6004], ["C", 0.5015, 0.8329, 0.6002], ["C", 0.5002, 0.3351, 0.6004], ["C", 0.6701, 0.6665, 0.6015], ["C", 0.836, 0.9971, 0.6001], ["C", 0.6727, 0.17, 0.5998], ["C", 0.8355, 0.5012, 0.6], ["C", 0.0049, 0.8338, 0.6], ["C", 0.0035, 0.3335, 0.5999], ["Si", 0.1665, 0.6666, 0.5581], ["Si", 0.3336, 0.0006, 0.5579], ["Si", 0.1676, 0.167, 0.5581], ["Si", 0.3336, 0.5, 0.558], ["Si", 0.5, 0.8328, 0.5578], ["Si", 0.4996, 0.3337, 0.5581], ["Si", 0.6672, 0.6662, 0.5585], ["Si", 0.8335, 0.9989, 0.5578], ["Si", 0.668, 0.1676, 0.5577], ["Si", 0.8337, 0.5003, 0.5579], ["Si", 0.0008, 0.8331, 0.5579], ["Si", 0.0007, 0.3335, 0.5577], ["C", 0.1667, 0.5, 0.5439], ["C", 0.3333, 0.8333, 0.5439], ["C", 0.1667, 1.0, 0.5439], ["C", 0.3333, 0.3333, 0.5439], ["C", 0.5, 0.6667, 0.5439], ["C", 0.5, 0.1667, 0.5439], ["C", 0.6667, 0.5, 0.5439], ["C", 0.8333, 0.8333, 0.5439], ["C", 0.6667, 1.0, 0.5439], ["C", 0.8333, 0.3333, 0.5439], ["C", 0.0, 0.6667, 0.5439], ["C", 0.0, 0.1667, 0.5439], ["Si", 0.1667, 0.5, 0.5015], ["Si", 0.3333, 0.8333, 0.5015], ["Si", 0.1667, 1.0, 0.5015], ["Si", 0.3333, 0.3333, 0.5015], ["Si", 0.5, 0.6667, 0.5015], ["Si", 0.5, 0.1667, 0.5015], ["Si", 0.6667, 0.5, 0.5015], ["Si", 0.8333, 0.8333, 0.5015], ["Si", 0.6667, 1.0, 0.5015], ["Si", 0.8333, 0.3333, 0.5015], ["Si", 0.0, 0.6667, 0.5015], ["Si", 0.0, 0.1667, 0.5015], ["C", 0.1667, 0.6667, 0.4873], ["C", 0.3333, 0.0, 0.4873], ["C", 0.1667, 0.1667, 0.4873], ["C", 0.3333, 0.5, 0.4873], ["C", 0.5, 0.8333, 0.4873], ["C", 0.5, 0.3333, 0.4873], ["C", 0.6667, 0.6667, 0.4873], ["C", 0.8333, 0.0, 0.4873], ["C", 0.6667, 0.1667, 0.4873], ["C", 0.8333, 0.5, 0.4873], ["C", 0.0, 0.8333, 0.4873], ["C", 0.0, 0.3333, 0.4873], ["Si", 0.1667, 0.6667, 0.445], ["Si", 0.3333, 0.0, 0.445], ["Si", 0.1667, 0.1667, 0.445], ["Si", 0.3333, 0.5, 0.445], ["Si", 0.5, 0.8333, 0.445], ["Si", 0.5, 0.3333, 0.445], ["Si", 0.6667, 0.6667, 0.445], ["Si", 0.8333, 0.0, 0.445], ["Si", 0.6667, 0.1667, 0.445], ["Si", 0.8333, 0.5, 0.445], ["Si", 0.0, 0.8333, 0.445], ["Si", 0.0, 0.3333, 0.445], ["C", 1.0, 0.5, 0.431], ["C", 0.1667, 0.8333, 0.431], ["C", 0.0, 0.0, 0.431], ["C", 0.1667, 0.3333, 0.431], ["C", 0.3333, 0.6667, 0.431], ["C", 0.3333, 0.1667, 0.431], ["C", 0.5, 0.5, 0.431], ["C", 0.6667, 0.8333, 0.431], ["C", 0.5, 1.0, 0.431], ["C", 0.6667, 0.3333, 0.431], ["C", 0.8333, 0.6667, 0.431], ["C", 0.8333, 0.1667, 0.431], ["Si", 1.0, 0.5, 0.3886], ["Si", 0.1667, 0.8333, 0.3886], ["Si", 0.0, 0.0, 0.3886], ["Si", 0.1667, 0.3333, 0.3886], ["Si", 0.3333, 0.6667, 0.3886], ["Si", 0.3333, 0.1667, 0.3886], ["Si", 0.5, 0.5, 0.3886], ["Si", 0.6667, 0.8333, 0.3886], ["Si", 0.5, 1.0, 0.3886], ["Si", 0.6667, 0.3333, 0.3886], ["Si", 0.8333, 0.6667, 0.3886], ["Si", 0.8333, 0.1667, 0.3886], ["C", 0.1667, 0.6667, 0.3744], ["C", 0.3333, 0.0, 0.3744], ["C", 0.1667, 0.1667, 0.3744], ["C", 0.3333, 0.5, 0.3744], ["C", 0.5, 0.8333, 0.3744], ["C", 0.5, 0.3333, 0.3744], ["C", 0.6667, 0.6667, 0.3744], ["C", 0.8333, 0.0, 0.3744], ["C", 0.6667, 0.1667, 0.3744], ["C", 0.8333, 0.5, 0.3744], ["C", 0.0, 0.8333, 0.3744], ["C", 0.0, 0.3333, 0.3744], ["H", 0.1667, 0.6667, 0.3504], ["H", 0.3333, 0.0, 0.3504], ["H", 0.1667, 0.1667, 0.3504], ["H", 0.3333, 0.5, 0.3504], ["H", 0.5, 0.8333, 0.3504], ["H", 0.5, 0.3333, 0.3504], ["H", 0.6667, 0.6667, 0.3504], ["H", 0.8333, 0.0, 0.3504], ["H", 0.6667, 0.1667, 0.3504], ["H", 0.8333, 0.5, 0.3504], ["H", 0.0, 0.8333, 0.3504], ["H", 0.0, 0.3333, 0.3504], ["Si", 0.9933, 0.499, 0.998], ["Si", 0.1687, 0.8403, 0.9992], ["Si", 0.9993, 0.0036, 0.9998], ["Si", 0.1636, 0.3345, 0.0001], ["Si", 0.3307, 0.662, 0.9992], ["Si", 0.3257, 0.1706, 0.0019], ["Si", 0.496, 0.4982, 0.0008], ["Si", 0.6641, 0.829, 0.9997], ["Si", 0.5002, 0.9955, 0.0016], ["Si", 0.6547, 0.3239, 0.0005], ["Si", 0.8296, 0.6642, 0.0014], ["Si", 0.8293, 0.1642, 0.9994], ["C", 0.1639, 0.6672, 0.0121], ["C", 0.3348, 0.0038, 0.0139], ["C", 0.1604, 0.1673, 0.0155], ["C", 0.33, 0.4986, 0.0146], ["C", 0.4974, 0.828, 0.0141], ["C", 0.4953, 0.3329, 0.0151], ["C", 0.6639, 0.6653, 0.0146], ["C", 0.83, 0.9977, 0.0135], ["C", 0.6645, 0.1638, 0.0147], ["C", 0.8267, 0.4947, 0.0136], ["C", 0.9991, 0.8348, 0.0134], ["C", 0.9957, 0.3336, 0.0128], ["Si", 0.166, 0.6665, 0.0555], ["Si", 0.3338, 0.0008, 0.0564], ["Si", 0.1652, 0.1668, 0.0569], ["Si", 0.3326, 0.4997, 0.0565], ["Si", 0.4996, 0.8318, 0.0564], ["Si", 0.4993, 0.3334, 0.0568], ["Si", 0.6659, 0.6666, 0.0566], ["Si", 0.8327, 0.9994, 0.0561], ["Si", 0.6667, 0.1663, 0.0566], ["Si", 0.8321, 0.4984, 0.0561], ["Si", 0.0002, 0.8339, 0.0561], ["Si", 0.999, 0.3335, 0.0557], ["C", 0.1667, 0.5, 0.0704], ["C", 0.3333, 0.8333, 0.0704], ["C", 0.1667, 1.0, 0.0704], ["C", 0.3333, 0.3333, 0.0704], ["C", 0.5, 0.6667, 0.0704], ["C", 0.5, 0.1667, 0.0704], ["C", 0.6667, 0.5, 0.0704], ["C", 0.8333, 0.8333, 0.0704], ["C", 0.6667, 1.0, 0.0704], ["C", 0.8333, 0.3333, 0.0704], ["C", 0.0, 0.6667, 0.0704], ["C", 0.0, 0.1667, 0.0704], ["Si", 0.1667, 0.5, 0.1129], ["Si", 0.3333, 0.8333, 0.1129], ["Si", 0.1667, 1.0, 0.1129], ["Si", 0.3333, 0.3333, 0.1129], ["Si", 0.5, 0.6667, 0.1129], ["Si", 0.5, 0.1667, 0.1129], ["Si", 0.6667, 0.5, 0.1129], ["Si", 0.8333, 0.8333, 0.1129], ["Si", 0.6667, 1.0, 0.1129], ["Si", 0.8333, 0.3333, 0.1129], ["Si", 0.0, 0.6667, 0.1129], ["Si", 0.0, 0.1667, 0.1129], ["C", 0.1667, 0.6667, 0.127], ["C", 0.3333, 0.0, 0.127], ["C", 0.1667, 0.1667, 0.127], ["C", 0.3333, 0.5, 0.127], ["C", 0.5, 0.8333, 0.127], ["C", 0.5, 0.3333, 0.127], ["C", 0.6667, 0.6667, 0.127], ["C", 0.8333, 0.0, 0.127], ["C", 0.6667, 0.1667, 0.127], ["C", 0.8333, 0.5, 0.127], ["C", 0.0, 0.8333, 0.127], ["C", 0.0, 0.3333, 0.127], ["Si", 0.1667, 0.6667, 0.1693], ["Si", 0.3333, 0.0, 0.1693], ["Si", 0.1667, 0.1667, 0.1693], ["Si", 0.3333, 0.5, 0.1693], ["Si", 0.5, 0.8333, 0.1693], ["Si", 0.5, 0.3333, 0.1693], ["Si", 0.6667, 0.6667, 0.1693], ["Si", 0.8333, 0.0, 0.1693], ["Si", 0.6667, 0.1667, 0.1693], ["Si", 0.8333, 0.5, 0.1693], ["Si", 0.0, 0.8333, 0.1693], ["Si", 0.0, 0.3333, 0.1693], ["C", 1.0, 0.5, 0.1833], ["C", 0.1667, 0.8333, 0.1833], ["C", 0.0, 0.0, 0.1833], ["C", 0.1667, 0.3333, 0.1833], ["C", 0.3333, 0.6667, 0.1833], ["C", 0.3333, 0.1667, 0.1833], ["C", 0.5, 0.5, 0.1833], ["C", 0.6667, 0.8333, 0.1833], ["C", 0.5, 1.0, 0.1833], ["C", 0.6667, 0.3333, 0.1833], ["C", 0.8333, 0.6667, 0.1833], ["C", 0.8333, 0.1667, 0.1833], ["Si", 1.0, 0.5, 0.2258], ["Si", 0.1667, 0.8333, 0.2258], ["Si", 0.0, 0.0, 0.2258], ["Si", 0.1667, 0.3333, 0.2258], ["Si", 0.3333, 0.6667, 0.2258], ["Si", 0.3333, 0.1667, 0.2258], ["Si", 0.5, 0.5, 0.2258], ["Si", 0.6667, 0.8333, 0.2258], ["Si", 0.5, 1.0, 0.2258], ["Si", 0.6667, 0.3333, 0.2258], ["Si", 0.8333, 0.6667, 0.2258], ["Si", 0.8333, 0.1667, 0.2258], ["C", 0.1667, 0.6667, 0.2399], ["C", 0.3333, 0.0, 0.2399], ["C", 0.1667, 0.1667, 0.2399], ["C", 0.3333, 0.5, 0.2399], ["C", 0.5, 0.8333, 0.2399], ["C", 0.5, 0.3333, 0.2399], ["C", 0.6667, 0.6667, 0.2399], ["C", 0.8333, 0.0, 0.2399], ["C", 0.6667, 0.1667, 0.2399], ["C", 0.8333, 0.5, 0.2399], ["C", 0.0, 0.8333, 0.2399], ["C", 0.0, 0.3333, 0.2399], ["H", 0.1667, 0.6667, 0.2639], ["H", 0.3333, 0.0, 0.2639], ["H", 0.1667, 0.1667, 0.2639], ["H", 0.3333, 0.5, 0.2639], ["H", 0.5, 0.8333, 0.2639], ["H", 0.5, 0.3333, 0.2639], ["H", 0.6667, 0.6667, 0.2639], ["H", 0.8333, 0.0, 0.2639], ["H", 0.6667, 0.1667, 0.2639], ["H", 0.8333, 0.5, 0.2639], ["H", 0.0, 0.8333, 0.2639], ["H", 0.0, 0.3333, 0.2639], ["O", 0.6274, 0.2998, 0.9642], ["O", 0.4756, 0.8088, 0.9125], ["O", 0.2623, 0.883, 0.8406], ["Sm", 0.9825, 0.2316, 0.7498], ["Zr", 0.4389, 0.5296, 0.7456], ["Zr", 0.3399, 0.3306, 0.6793], ["O", 0.5964, 0.7486, 0.7246], ["O", 0.4351, 0.8582, 0.701], ["Sm", 0.5068, 0.422, 0.873], ["Sm", 0.9276, 0.0698, 0.8681], ["Zr", 0.957, 0.1091, 0.6824], ["O", 0.0078, 0.3248, 0.6996], ["O", 0.3338, 0.654, 0.9623], ["O", 0.7776, 0.949, 0.9045], ["O", 0.5437, 0.1508, 0.7068], ["O", 0.6219, 0.1275, 0.9085], ["O", 0.4068, 0.7044, 0.8426], ["O", 0.3286, 0.6615, 0.6515], ["O", 0.6665, 0.2641, 0.8215], ["Zr", 0.661, 0.5538, 0.8002], ["Zr", 0.975, 0.963, 0.8022], ["O", 0.8753, 0.2549, 0.8517], ["O", 0.7869, 0.9328, 0.8236], ["Sm", 0.2013, 0.6695, 0.8087], ["Sm", 0.1593, 0.4344, 0.8715], ["Sm", 0.7655, 0.2694, 0.681], ["O", 0.1114, 0.6271, 0.7103], ["O", 0.6631, 0.8233, 0.9616], ["O", 0.0283, 0.4497, 0.7714], ["O", 0.8145, 0.1468, 0.9628], ["O", 0.0212, 0.9183, 0.8456], ["O", 0.8312, 0.76, 0.7837], ["Zr", 0.6707, 0.2131, 0.8663], ["Zr", 0.1556, 0.1953, 0.9331], ["Sm", 0.4167, 0.0975, 0.9376], ["O", 0.1731, 0.3343, 0.6518], ["O", 0.7067, 0.6077, 0.8421], ["O", 0.1544, 0.1913, 0.7036], ["Zr", 0.8066, 0.7964, 0.7389], ["Sm", 0.8764, 0.8292, 0.9299], ["O", 0.5083, 0.9841, 0.9648], ["O", 0.7708, 0.1796, 0.7714], ["O", 0.1877, 0.8658, 0.9627], ["O", 0.3449, 0.5279, 0.7023], ["O", 0.4642, 0.3845, 0.8127], ["Zr", 0.506, 0.7351, 0.6823], ["O", 0.3324, 0.2181, 0.9065], ["O", 0.3069, 0.179, 0.9658], ["O", 0.2106, 0.0873, 0.7961], ["Zr", 0.8672, 0.3338, 0.8073], ["O", 0.9841, 0.5076, 0.9609], ["O", 0.2899, 0.9314, 0.9006], ["O", 0.564, 0.988, 0.8481], ["O", 0.7719, 0.4579, 0.7787], ["Zr", 0.3827, 0.8355, 0.8745], ["O", 0.4392, 0.3408, 0.7193], ["Zr", 0.5729, 0.8346, 0.8172], ["O", 0.2063, 0.2286, 0.8531], ["O", 0.0128, 0.9948, 0.6506], ["O", 0.977, 0.9986, 0.7544], ["O", 0.6563, 0.8295, 0.6514], ["Zr", 0.6215, 0.3422, 0.7421], ["O", 0.6507, 0.6068, 0.9119], ["O", 0.3623, 0.4964, 0.8985], ["Sm", 0.1673, 0.6914, 0.9334], ["O", 0.8891, 0.9044, 0.6988], ["O", 0.4858, 0.5016, 0.6525], ["O", 0.4727, 0.8956, 0.7876], ["Zr", 0.6708, 1.0, 0.9348], ["Zr", 0.2395, 0.3014, 0.8097], ["O", 0.7238, 0.4118, 0.8825], ["O", 0.4723, 0.1518, 0.7616], ["O", 0.9958, 0.4866, 0.6506], ["O", 0.9051, 0.7008, 0.7208], ["Sm", 0.928, 0.6626, 0.8615], ["O", 0.803, 0.4062, 0.7213], ["O", 0.1176, 0.7514, 0.7718], ["O", 0.8249, 0.6614, 0.9651], ["O", 0.1827, 0.6484, 0.8825], ["O", 0.9766, 0.5387, 0.8278], ["O", 0.183, 0.8476, 0.6517], ["O", 0.4945, 0.5025, 0.9644], ["O", 0.1947, 0.4534, 0.821], ["Zr", 0.0049, 0.8175, 0.6812], ["O", 0.0479, 0.2527, 0.9037], ["O", 0.1648, 0.3347, 0.9637], ["O", 0.9606, 0.6812, 0.9104], ["O", 0.7926, 0.0807, 0.7128], ["Sm", 0.5852, 0.0071, 0.7423], ["O", 0.851, 0.1576, 0.6494], ["Zr", 0.2287, 0.0463, 0.872], ["Zr", 0.486, 0.626, 0.9319], ["Sm", 0.4325, 0.0795, 0.811], ["O", 0.0068, 0.0182, 0.9626], ["O", 0.2011, 0.9545, 0.7056], ["Sm", 0.2395, 0.1117, 0.7442], ["O", 0.3431, 0.1712, 0.6528], ["O", 0.515, 0.0119, 0.6489], ["O", 0.6624, 0.3424, 0.6497], ["O", 0.4514, 0.1768, 0.8594], ["O", 0.0654, 0.0087, 0.902], ["O", 0.8635, 0.6811, 0.6513], ["O", 0.0119, 0.1743, 0.8013], ["Sm", 0.774, 0.4771, 0.9334], ["Zr", 0.1455, 0.5133, 0.6815], ["O", 0.2602, 0.3499, 0.7617], ["Zr", 0.3771, 0.9947, 0.6811], ["Zr", 0.9851, 0.5879, 0.7475], ["O", 0.6306, 0.542, 0.7493], ["O", 0.5226, 0.6502, 0.786]]}, "definitions": "The barrier for holes is the channel's valence edge less the insulator's, and that for electrons is the insulator's conduction edge less the channel's. By our own rule, the glass's valence edge passes over one filled level for every 20 anions, which in oxides usually puts it 0.2 to 0.7 eV under the highest, and with nitrogen can put it further. Its conduction edge passes over up to as many empty levels that are spread over fewer than ten atoms.", "run_times": ["r²SCAN and HSE06 on the channel's crystal in our DFT code (8 atoms): 8 s on 16 vCPUs (Intel Xeon).", "melt, quench and vibrations of the glass with PET-MAD, 6 runs (98 atoms): 1,006 to 2,335 s each on 4 vCPUs (AMD EPYC, Intel Xeon).", "r²SCAN relaxation of the glass in our DFT code, 6 runs (98 atoms): 217 to 814 s each on 16 vCPUs (Intel Xeon).", "levels of the glass in our DFT code, once with HSE06 and twice with dielectric-dependent PBE0, 6 runs (98 atoms): 356 to 635 s each on 16 vCPUs (Intel Xeon).", "melt and quench of the insulator on the channel with PET-MAD, 10 runs (278 atoms): 809 to 1,934 s each on 16 vCPUs (AMD EPYC, Intel Xeon).", "r²SCAN relaxation of the stack in our DFT code, 10 runs (374 atoms): 261 to 964 s each on 16 vCPUs (Intel Xeon)."]}